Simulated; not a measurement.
{"formula": "BaAl2Si2", "space_group": "I4/mmm", "property": "Seebeck coefficient against doping and temperature", "of": {"carriers": "holes"}, "method": {"name": "Boltzmann equation at a constant relaxation time, on r²SCAN's bands with spin–orbit coupling", "program": "The DFT code and BoltzTraP2 26.3.1", "known_error": "In our tests on six undoped semimetals at 300 K, it had the wrong sign in four, and missed the measured coefficients by 9 to 177 μV/K. In later tests with the DFT code on ScAs and WSi₂, whose bands overlap by over 1 eV, it had the right signs, and missed their small coefficients by up to 7 μV/K. Our only test on a doped crystal whose bands overlap by over 0.1 eV in r²SCAN was Cu₃SbSe₄, which is really a semiconductor, and there it missed measured coefficients by up to 340 μV/K."}, "notes": ["Each mass is that of one parabolic band with as many holes and the same conductivity or Seebeck coefficient. Those are of the holes alone, and count the undoped crystal's own among them.", "The values without an axis are for grains of all orientations side by side.", "While one sign of carrier conducts, the coefficient depends on how the relaxation time changes with energy, and not on its length. The second set of values has scattering in proportion to the density of states, which in doped crystals missed measurements by more, nearly always falling short, and sometimes had the wrong sign. Among undoped semimetals it had the measured sign in CoSi, NbP, NbAs, TaAs and ScAs, but on r²SCAN's bands not in Fe₂VAl.", "Doping only moves the Fermi level in the static crystal's bands, which is crude at 10²¹ per cm³. Phonon drag and polarons are left out, and whether the crystal can be so doped or so heated isn't calculated.", "The remaining notes are on the crystal's structure and ground state.", "A real form can lie above another if it is made at high pressure or temperature. DFT can also misrank two forms, as r²SCAN puts rutile above anatase, and hcp Co above bcc."], "caution": "Some of these results are doubtful; see the notes after them.", "structure": {"cell": {"a": 4.15, "c": 13.359}, "sites": [["Ba", "2a", 0, 0, 0], ["Al", "4d", 0, 0.5, 0.25], ["Si", "4e", 0, 0, 0.3596]], "relaxed_in": "r²SCAN", "starting_structure": "a calculated one from the Materials Project"}, "values": {"net_doping_per_cm3": [1e+18, 1e+19, 1e+20, 1e+21], "seebeck_coefficient_microvolt_per_K": {"300 K": [2, 2, 2, 0], "600 K": [2, 2, 2, 2], "900 K": [3, 3, 3, 6]}, "seebeck_coefficient_with_scattering_by_density_of_states_microvolt_per_K": {"300 K": [-20, -20, -20, -20], "600 K": [-32, -32, -33, -37], "900 K": [-42, -42, -43, -46]}, "seebeck_coefficient_by_axis_microvolt_per_K": {"a": {"300 K": [-2, -2, -1, -4], "600 K": [-5, -5, -5, -6], "900 K": [-7, -7, -6, -3]}, "c": {"300 K": [11, 11, 11, 9], "600 K": [20, 20, 20, 18], "900 K": [27, 27, 27, 26]}}, "conductivity_over_relaxation_time_1e18_per_ohm_m_s": {"300 K": [170, 170, 170, 180], "600 K": [170, 170, 170, 180], "900 K": [170, 170, 170, 180]}, "conductivity_over_relaxation_time_by_axis_1e18_per_ohm_m_s": {"a": {"300 K": [180, 180, 180, 180], "600 K": [180, 180, 180, 180], "900 K": [190, 190, 180, 180]}, "c": {"300 K": [150, 150, 150, 180], "600 K": [150, 150, 150, 170], "900 K": [150, 150, 150, 170]}}, "undoped_seebeck_coefficient_microvolt_per_K": {"300 K": 2, "600 K": 2, "900 K": 3}, "undoped_seebeck_coefficient_with_scattering_by_density_of_states_microvolt_per_K": {"300 K": -20, "600 K": -32, "900 K": -42}, "undoped_seebeck_coefficient_by_axis_microvolt_per_K": {"a": {"300 K": -2, "600 K": -5, "900 K": -7}, "c": {"300 K": 11, "600 K": 20, "900 K": 27}}, "undoped_conductivity_over_relaxation_time_1e18_per_ohm_m_s": {"300 K": 170, "600 K": 170, "900 K": 170}, "undoped_conductivity_over_relaxation_time_by_axis_1e18_per_ohm_m_s": {"a": {"300 K": 180, "600 K": 180, "900 K": 190}, "c": {"300 K": 150, "600 K": 150, "900 K": 150}}, "undoped_carriers_of_each_sign_per_cm3": {"300 K": 1.1e+21, "600 K": 1.1e+21, "900 K": 1.1e+21}, "fermi_level_below_the_valence_band_top_eV": {"300 K": [0.43, 0.43, 0.45, 0.54], "600 K": [0.42, 0.43, 0.44, 0.53], "900 K": [0.41, 0.41, 0.42, 0.51]}, "conductivity_mass_in_electron_masses": {"300 K": [0.35, 0.35, 0.36, 0.4], "600 K": [0.37, 0.37, 0.37, 0.43], "900 K": [0.39, 0.39, 0.4, 0.45]}, "seebeck_mass_in_electron_masses": {"300 K": [1.0, 1.0, 1.0, 0.8], "600 K": [0.93, 0.93, 0.94, 0.92], "900 K": [0.95, 0.95, 0.95, 1.0]}, "highest_power_factor_over_relaxation_time_1e10_W_per_m_K2_s": {"300 K": 0.12, "600 K": 0.11, "900 K": 0.74}, "doping_at_that_power_factor_per_cm3": {"300 K": 4e+20, "600 K": 2e+20, "900 K": 1e+21}, "seebeck_coefficient_at_that_power_factor_microvolt_per_K": {"300 K": 3, "600 K": 3, "900 K": 6}, "overlap_of_these_bands_eV": 0.74}, "ground_state": {"method": "r²SCAN", "program": "dft", "energy_above_hull_meV_per_atom": 12, "magnetic_order": "none"}, "notes_on_the_results": {"notes": ["The undoped crystal's own electrons and holes change the coefficient by 10 μV/K or more up to 10²¹ per cm³ at 300 K, up to 10²¹ at 600 K and up to 10²¹ at 900 K, and the second set's often at heavier doping and lower temperature too. Those values hang on the overlap, and on giving electrons and holes the same relaxation time. r²SCAN can close a real gap. HSE06 gives these bands no gap.", "The bands have an overlap of 0.74 eV, against an overlap of 0.75 eV without spin–orbit coupling. A narrow gap or an overlap can change much with the method, and these results with it.", "Within 0.3 eV of their top, the valence bands have maxima at a point near k = (0.22, 0.22, 0) (4 valleys). Here k is in the reciprocal axes of the conventional cell. Valleys with a barrier of under 15 meV between them count as one.", "BoltzTraP2 interpolated the bands from 736 k-points that symmetry leaves distinct, and misses further points in and around the overlap by about 3 meV.", "If the real crystal has a gap, even HSE06 may leave it too narrow or closed, since the structure was relaxed without one, which can move the bonds that set it.", "The undoped values hang on the overlap, and the coefficient above all on the assumption that electrons and holes have the same relaxation time. At 300, 600 and 900 K the two sets disagree even in its sign, so the bands alone don't settle it.", "The highest power factor is sought among the dopings of 10¹⁷ to 10²¹ per cm³ that give the coefficient the carriers' own sign, and leave the Fermi level within 0.5 eV of the overlap. At 900 K it is still rising at one of those limits. At 300, 600 and 900 K its coefficient is under 100 μV/K in size, so the carriers' own conduction of heat would leave a poor thermoelectric.", "The remaining notes are on the crystal's structure and ground state.", "The crystal lies 12 meV per atom above another structure of this formula, a measured one (COD 4308097) in space group Pnma."]}, "run_times": {"this_property": ["r²SCAN+SOC single point with band energies, 4 runs (5 atoms, 512 k-points): from 8 s (bands at 48 k-points) to 15 s (bands at 207 k-points) on 16 vCPUs (AMD EPYC), summing to 45 s.", "BoltzTraP2, band interpolation and Boltzmann transport (5 atoms, 6 bands, 736 irreducible k-points): 28 s on 4 vCPUs (AMD EPYC).", "BoltzTraP2, band interpolation and search for valleys (5 atoms, 6 bands, 736 irreducible k-points): 25 s on 4 vCPUs (AMD EPYC).", "Together these used 16 vCPU-minutes."]}}